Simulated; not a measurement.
{"formula": "CaTiN2", "space_group": "P4/nmm", "property": "orbital make-up of the electronic states", "method": {"name": "r²SCAN, with Löwdin's projections of the states", "program": "our DFT code", "known_error": "In our tests on 61 crystals, our DFT code and VASP agreed within 0.05 eV on a centre and 1 point on a share nine times in ten, but another choice of orbitals often changes a share by 10 to 60% of itself, and typically moves a centre by 0.1 eV, or by 0.3 for an early metal's d and 0.7 for a metal's p."}, "notes": ["Our DFT code projects the states on free atoms' orbitals, made orthogonal by Löwdin's method, and our own script averages over energy, so counts and shares are approximate.", "A shell's centre is the mean energy of the middle 80% of its filled states, over all its element's atoms, and its marks are the means around their 10% and 90% points. Its count includes its share of the bonds, so a formally empty shell has one too.", "What a shell has below the lowest energy that is counted, as in the 2s bands of N, O and F, is left out, so its count can be short.", "Energies are from the valence-band top, and states are counted down to −12 eV. A shell may have gaps between its marks, so its centre is a mean and needn't be a level. Weight in a distant band can pull a mark far out, and the centre too.", "The shares of the highest filled and the lowest empty state are means over any states that are degenerate with them. Those within 0.3 eV can differ, since a flatter band nearby can outweigh that state.", "The rest of the states lies in shells that aren't named, such as most elements' outer s, or in no orbital, as between the atoms. Most metals' empty p shells aren't projected on, so their neighbours' counts and shares take in part of that weight.", "The empty d shell of Ca is projected on for the shares, and not for the counts.", "The d shell of Ca is wide enough to take in part of the neighbours' states, so its weight in the filled states can be too high.", "The remaining notes are on the crystal's structure and ground state.", "A measured crystal that otherwise matches it is reported with a distortion to a lower symmetry, which the calculated one lacks.", "The gap in r²SCAN is typically 20 to 30% too narrow, by our tests."], "values": {"filled_shells": {"Ti 3d": {"electrons_per_atom": 2.3, "centre_eV": -2.89, "lower_mark_eV": -4.4, "upper_mark_eV": -1.4}, "N 2p": {"electrons_per_atom": 4.4, "centre_eV": -2.25, "lower_mark_eV": -4.2, "upper_mark_eV": -0.9}}, "shares_within_0.3_eV_of_the_valence_band_top_percent": {"N 2p": 91, "Ca 3d": 3, "Ti 3d": 3, "the rest": 3}, "shares_within_0.3_eV_of_the_conduction_band_bottom_percent": {"Ti 3d": 92, "N 2p": 6, "Ca 3d": 1, "the rest": 1}, "shares_of_the_highest_filled_state_percent": {"N 2p": 96, "Ca 3d": 1, "the rest": 2}, "shares_of_the_lowest_empty_state_percent": {"Ti 3d": 98, "Ca 3d": 1, "the rest": 1}}, "structure": {"origin_choice": 2, "cell": {"a": 3.779, "c": 7.528}, "sites": [["Ca", "2c", 0.25, 0.25, 0.3501], ["Ti", "2c", 0.25, 0.25, 0.9076], ["N", "2a", 0.75, 0.25, 0], ["N", "2c", 0.25, 0.25, 0.6638]], "relaxed_in": "r²SCAN", "starting_structure": "a calculated one from the Alexandria database"}, "ground_state": {"method": "r²SCAN", "program": "our DFT code", "energy_above_hull_meV_per_atom": 0, "magnetic_order": "none"}, "run_times": {"this_property": ["Our DFT code, r²SCAN single point with density of states, 2 runs (8 atoms, 196 k-points, 1,800-point k-mesh for the density of states): 20 s each on 4 vCPUs (AMD EPYC).", "Of these, the runs added for the analysis of the shells (methods run: r²SCAN) used 80 vCPU-seconds.", "Of these, the runs added for the analysis of the band edges (methods run: r²SCAN) used 80 vCPU-seconds.", "A calculation may also rest on runs that weren't added for it."]}}